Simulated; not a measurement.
{"formula": "Cs2Cu2USe4", "space_group": "C2/m", "property": "Bader charges", "method": {"name": "r²SCAN+rVV10, with Bader's analysis of the density", "program": "our DFT code", "known_error": "In our tests on over 100 crystals, our DFT code's and VASP's mean charges of an element differed by 0.01 e in the median, and by about 0.3 e at most, in perchlorates, where our DFT code's match a calculation with all the electrons."}, "notes": ["Sites are numbered by element in the order of the structure's list, and are given only where an element's atoms differ by 0.05 e or more.", "A Bader charge is not an oxidation state: in a salt it's usually smaller, and in an alloy it also counts how the atoms share the space.", "Our own script averages the atoms' charges, and gives any maximum of the density on a bond between two like atoms of a non-metal or metalloid to those atoms.", "The values leave out spin–orbit coupling.", "The remaining notes are on the crystal's structure and ground state.", "A partly filled 5f shell has several states in r²SCAN, and a calculation can end in one that is up to 0.1 eV per atom above the lowest, with another gap and another ranking of the magnetic orders.", "The ground state's moments on uranium are the spins alone, without the orbital moments that spin–orbit coupling brings. The real moments on uranium, and their order, may be quite different, or they may vanish.", "r²SCAN puts the filled 5f levels of uranium too high and the empty ones too low, so the real gap may be much wider than r²SCAN's.", "r²SCAN+rVV10 can choose the wrong magnetic order, or give one to a crystal that really has none."], "structure": {"cell": {"a": 15.009, "b": 4.15, "c": 8.351, "beta": 108.12}, "sites": [["Cs", "4i", 0.1394, 0, 0.5602], ["Cu", "4i", 0.3216, 0, 0.0168], ["U", "2a", 0, 0, 0], ["Se", "4i", 0.1957, 0, 0.1551], ["Se", "4i", 0.4781, 0, 0.2234]], "relaxed_in": "r²SCAN+rVV10", "starting_structure": "a calculated one, made by putting other elements into a structure from the Materials Project or the Crystallography Open Database and relaxing it with the learned potential PET-OMat"}, "values": {"mean_charges_e": {"Cs": 0.77, "Cu": 0.37, "U": 1.93, "Se": -1.05}, "charges_of_unlike_sites_e": {"Se1": -0.99, "Se2": -1.11}, "mean_basin_volumes_Å3": {"Cs": 35.7, "Cu": 14.4, "U": 20.6, "Se": 31.6}}, "ground_state": {"method": "r²SCAN+rVV10", "program": "our DFT code", "energy_above_hull_meV_per_atom": 0, "magnetic_order": "antiferromagnetic"}, "run_times": {"this_property": ["Our DFT code, r²SCAN+rVV10 single point with Bader charges (18 atoms, 80 k-points, spin-polarised): 99 s on 16 vCPUs (Intel Xeon)."]}}